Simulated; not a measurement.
{"formula": "Bi3SbTe6", "space_group": "R-3m", "property": "vacancy", "of": {"defect": "Sb vacancy", "charge": 0}, "method": {"name": "r²SCAN+rVV10 supercell, relaxed in a fixed cell", "program": "dft", "known_error": "In 25 pure metals the vacancy's energy was 0.3 eV from the measured one on average and up to 1.1 eV off, and five vacancies other than O's in compounds with a gap were 0.2 to 1.1 eV too low; no alloy or metallic compound was checked, and of magnetic compounds only two oxides, whose O vacancies were 0.3 and 0.9 eV too high."}, "notes": ["It is in a supercell of 60 atoms that repeats every 11.6 Å.", "In the compound the chemical potential of Sb is at most its element's, and wherever it is lower, the vacancy costs less by as much.", "A hybrid might put the form with bonded anions lowest, since a functional without exact exchange favours holes that are spread out. HSE with 34.5% exact exchange and spin–orbit coupling puts the Te–Te pair of CdTe's Cd vacancy 0.52 eV under the tetrahedral form (Kavanagh et al., arXiv:2103.00984).", "This functional tends to spread holes that may really be localised, with a distortion and a deep level, and no starting structure was made to localise a single one.", "Only the neutral defect was calculated, though in a crystal with a gap a charged one may cost less.", "The values leave out spin–orbit coupling.", "The remaining notes are on the crystal's structure and ground state.", "The ground state's band edges weren't searched for again with spin–orbit coupling, so its gap with that may be too wide. The ground state's two gaps alone don't show whether spin–orbit coupling has inverted the bands.", "Without spin–orbit coupling, the gap in r²SCAN+rVV10 of a compound of Pb, Bi or Po can be far wider than the real one, as it is in PbTe and Bi₂Te₃.", "With spin–orbit coupling a gap in r²SCAN+rVV10 is usually too narrow, unless the bands are inverted, so it needn't be nearer the real one than the gap without."], "caution": "Some of these results are doubtful; see the notes after them.", "values": {"formation_energy_with_its_atom_put_in_its_element_eV": 1.46, "the_same_with_no_atom_moved_eV": 1.96, "element_as": "rhombohedral Sb (space group R-3m)", "change_of_net_moment_muB": null}, "structure": {"cell": {"a": 8.737, "c": 31.327}, "sites": [["Bi", "18h", 0.1659, 0.8341, 0.7316], ["Sb", "6c", 0, 0, 0.3972], ["Te", "3a", 0, 0, 0], ["Te", "6c", 0, 0, 0.2126], ["Te", "9e", 0.5, 0, 0], ["Te", "18h", 0.162, 0.838, 0.5481]], "relaxed_in": "r²SCAN+rVV10", "starting_structure": "an ordered model of a disordered alloy, made by putting other elements into a structure from the Materials Project or the Crystallography Open Database and relaxing it with the learned potential PET-OMat"}, "ground_state": {"method": "r²SCAN+rVV10", "program": "dft", "energy_above_hull_meV_per_atom": 0, "magnetic_order": "none"}, "notes_on_the_results": {"notes": ["Relaxing moves the nearest atoms: 6 Te by 0.03 Å outwards on average.", "It has no moment in this cell, where both spins share an odd number of electrons equally, though a lone vacancy would have at least one unpaired. The crystal's gap in r²SCAN+rVV10 is 0.56 eV, and the vacancy leaves 3.0 holes in the valence band or near it. Electrons or holes crowd the band of so small a cell, and an estimate of that, 0.73 eV, has been taken off the energy. Even so, the vacancy's energy can lie 0.5 eV from a lone one's.", "A learned potential (PET-OMat) gave DFT its first guess, and found no other low minimum by pushing the atoms around this vacancy. Three further starting structures for DFT had a new bond between two of the vacancy's anions. Those gave no clearly lower form. Also relaxed: the same site from a starting structure with bonded anions, 0.62 eV higher (its largest move is Te's 0.96 Å and its shortest new contact is Te–Te at 2.80 Å)."]}, "run_times": {"this_property": ["The learned potential PET-OMat, relaxations of a supercell with a vacancy (59 atoms, 1 defect position): 39 s on 16 vCPUs (AMD EPYC).", "r²SCAN+rVV10 relaxation in a fixed cell, 5 runs (6 k-points): from 52 s (60 atoms, 5 steps) to 2.2 min (59 atoms, 10 steps) on 16 vCPUs (AMD EPYC), summing to 7.8 min.", "r²SCAN+rVV10 single point, 11 runs (59 atoms): from 35 s (6 k-points) to 3.1 min (6 k-points, spin-polarised) on 16 vCPUs (AMD EPYC), summing to 23 min.", "r²SCAN+rVV10 single point, 2 runs (20 atoms): 26 s (18 k-points) and 44 s (72 k-points) on 4 vCPUs (Intel Xeon).", "Together these used 8.4 vCPU-hours.", "Its runs, timed or not, include those on the perfect crystal, but not any shared ones behind its element's energy."]}}